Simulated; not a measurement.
{"film": "amorphous In–Ga oxide (In:Ga = 3:1)", "defect": "one added H", "method": "Plane-wave PAW DFT in VASP 6.6.1, with the potentials In_d, Ga_d_GW, Zn, O and H, at 450 eV, in a periodic amorphous cell of about 72 metal atoms, made self-consistent at the one k-point (¼, ¼, ¼). Each run begins with a rough one in PBEsol, which in a charged cell gives a BRMIX warning, as it starts from neutral atoms. Every run is a single point at a structure that r²SCAN relaxed in our DFT code, in a cell that a learned potential had quenched. A defect's structure is a minimum from a search about one site. It needn't be the lowest there, nor its charge the stable one. The cell has one defect for about 100 O, and a uniform background cancels any charge. Its O are matched to the perfect film's by the least movement, which also names any vacant site, and a distance from the defect is from the nearest of that site and its H. r²SCAN and LAK are meta-GGAs, and HSE06 is a screened hybrid. A shift is a core electron's binding energy, as XPS sees it, less its element's mean in the perfect cell. An initial-state shift has no hole, and is that of the depth of r²SCAN's 1s level, for the metals too. A shift with the hole comes from the cost in total energy of taking an electron from one atom's O 1s, In 3d, Ga 2p or Zn 2p shell and out of the cell, while the valence electrons relax, without spin, and the atoms and the other core electrons are held. That cost less the 1s level's depth is set against its mean over eight O, or two atoms of that metal, drawn at random from the perfect cell, and the difference is added to the initial-state shift. A defect's cell is aligned with the perfect one on the levels of the half of the atoms that lie furthest from the defect. The atoms described are any hydroxyl's O, the nearest metal to any H on metal and, where electrons are trapped, the nearby metal or pair of metals whose spheres gain most s electrons in r²SCAN. Beside an H, those must also match the metals that hold the electrons in our DFT code. If that leaves no O or no metal, the most changed one is added, which is that within 4 Å whose 1s level the defect moves most, up or down. In, Ga and Zn count as bonded to O within 2.65, 2.35 and 2.5 Å, and to H within 2.45, 2.2 and 2.25, and H to O within 1.3.", "film's_making": "The film is modelled by 8 cubic, periodic and stoichiometric cells of 180 atoms, with no surface and no hydrogen of their own. A learned potential cooled each from a melt, at 10 K/ps from 1,900 to 700 K, at no pressure. r²SCAN relaxed the cells to zero pressure, though a cube keeps a shear stress of about 1 GPa, and aged them: it put a vacancy (neutral, and +2) or a proton at each O, or a hydride beside each metal atom, relaxed, undid that and relaxed again, and kept any form that was over 0.04 eV lower with no O–O or metal–metal bond. A wider search can still find lower ones. A sputtered or ALD film isn't made so, and its structure may differ.", "known_errors": "An initial-state shift can have the wrong sign beside a defect: in our first 450 or so defects, r²SCAN's hole added 0.4 to 1.0 eV at a hydroxyl, and took 0.3 to 1.0 eV from a metal with trapped electrons, 0.2 ± 0.1 from a hydride's metal and 0.1 ± 0.2 from an O beside a vacancy. Beside a charged defect that was alone, with no free carriers, the shifts would be roughly 0.2 eV higher for each positive charge and lower for each negative one, which can be 100% of them, and that isn't added. The few drawn atoms leave the zero of the shifts with a hole unsure by about 0.04 eV, or 8% of a shift of 0.5 eV. In five defects' cells, a cutoff of 600 eV or four k-points moved r²SCAN's shifts by at most 0.01 eV, or 2% of their mean size. Between gases, such shifts were within about 5% of those of PySCF with all electrons, though each metal had only two or three gases. No larger cell was tried, and no second code has repeated a film.", "lab_check": "Against hydroxyls' measured O 1s shifts in eight crystalline hydroxides and oxyhydroxides, r²SCAN's were 14% (0.16 eV) off on average, mostly too small, which passes our bar of 25%. LAK's and HSE06's were 12% off. In amorphous InGaZnO₄, ZnGa₂O₄ and ZnAl₂O₄, seven separations of O 1s from a metal's line, less the same in that metal's own oxide, were 92% (0.23 eV) off in r²SCAN, which misses that bar, though the sources themselves scatter by 0.1 to 0.3 eV. The shifts of metal–metal bonds in GaSe and InSe had the right sign and were 33% too small, but are too few for a test. No shift at a vacancy or a hydride was checked.", "series": "XPS shifts: added H atoms in amorphous In–Ga oxide (In:Ga = 3:1)", "cell": {"name": "cell 3, site 144", "atoms_with_no_defect": "In54 Ga18 O108", "side_Å": 13.35, "film's_density_g/cm³": 6.51}, "charge": "−1", "hydrogen_is": "H on metal", "atoms_within_4_Å_of_the_defect_or_described_below,_by_their_numbers_in_this_cell,_xyz_in_Å": "H 180: 0.00 0.00 0.00; In 40: -1.42 -1.19 0.38; In 20: 1.31 1.55 -0.24; O 161: 0.41 1.16 -2.20; O 118: 1.64 1.02 1.85; Ga 71: -1.40 0.71 -2.26; O 86: -0.21 -1.99 1.94; O 75: -2.59 -0.10 -1.10; O 88: 2.17 -1.82 0.01; O 155: -0.34 2.81 -0.05; O 144: -0.64 -2.31 -1.52; O 152: -2.43 0.16 1.74; Ga 60: 1.09 -2.75 -1.16; In 47: 0.69 -0.51 3.25; O 109: 3.37 0.78 -0.46; In 34: 3.49 -0.02 1.59; O 104: -0.49 1.22 3.65", "about_this_form": ["This form came from a search for H on metal, which usually isn't the lowest at this charge: in r²SCAN a hydroxyl beside a metal–metal bond is often lower."], "atoms": [{"line": "O 1s of atom 75", "is": "the most changed O within 4 Å", "neighbours_(and_how_many_O_each_metal_has)": "Ga at 1.85 Å (4 O), In at 2.17 Å (5 O), In at 2.23 Å (6 O), In at 2.56 Å (6 O)", "from_the_defect_Å": 2.81, "in_the_perfect_film": "Ga at 1.86 Å (4 O), In at 2.15 Å (5 O), In at 2.26 Å (6 O), In at 2.55 Å (6 O)", "moved_from_there_Å": 0.09, "initial-state_shift_in_r²SCAN_eV": -0.01, "of_which_the_change_from_the_perfect_film_eV": -0.28, "shift_with_the_hole_eV": {"r²SCAN": -0.02, "LAK": -0.03, "HSE06": -0.05}}, {"line": "In 3d of atom 40", "is": "the nearest metal to an H on metal", "neighbours": "O at 2.13, 2.16, 2.17, 2.19 and 2.34 Å; H at 1.89 Å; nearest metal Ga at 3.24 Å", "from_the_defect_Å": 1.89, "in_the_perfect_film": "O at 2.08, 2.10, 2.15, 2.15 and 2.24 Å; nearest metal In at 3.34 Å", "moved_from_there_Å": 0.31, "initial-state_shift_in_r²SCAN_eV": -0.35, "of_which_the_change_from_the_perfect_film_eV": -0.47, "shift_with_the_hole_eV": {"r²SCAN": -0.52, "LAK": -0.56, "HSE06": -0.54}}], "other_atoms_within_4_Å": {"columns": "the atom (and its neighbours), its distance from the defect in Å, its initial-state shift in r²SCAN, and the change in that from the perfect film, in eV", "rows": ["In 20 (5 O and 1 H, was 5 O) 2.04 -0.06 -0.12", "O 161 (In2Ga) 2.52 -0.04 -0.23", "O 118 (In4) 2.67 -0.01 -0.14", "Ga 71 (4 O) 2.75 -0.03 -0.06", "O 86 (In4) 2.79 -0.03 -0.27", "O 88 (In2Ga, was In3Ga) 2.83 -0.09 -0.05", "O 155 (In3) 2.83 -0.54 -0.15", "O 144 (In2Ga) 2.84 0.05 -0.20", "O 152 (In2Ga) 2.99 -0.45 -0.17", "Ga 60 (4 O) 3.18 0.03 -0.04", "In 47 (6 O) 3.36 -0.12 -0.05", "O 109 (In4) 3.49 0.14 0.04", "In 34 (5 O, was 6 O) 3.83 0.20 -0.02", "O 104 (In2Ga) 3.87 -0.14 -0.05"]}, "initial-state_shifts_in_r²SCAN_of_the_cell's_108_O": {"mean_change_from_the_perfect_film_of_the_10_within_4_Å_eV": -0.15, "greatest_eV": {"here": 0.75, "at_the_same_sites_in_the_perfect_film": 0.73}, "number_over_+0.8_eV": {"here": 0, "at_the_same_sites_in_the_perfect_film": 0}}, "rough_addition_to_the_shifts_beside_the_defect_if_it_were_alone,_with_no_background_or_free_carriers,_as_a_point_charge_in_the_film's_calculated_static_permittivity_eV": -0.17, "mean_seconds_for_one_hole_on_16_vCPUs,_with_the_last_two_starting_from_r²SCAN's_orbitals": {"the start in PBEsol": 249, "r²SCAN": 412, "LAK": 541, "HSE06": 2444}, "run_times": ["r²SCAN ground state, with core levels and field gradients, in VASP, 2 runs (180 to 181 atoms): 597 to 660 s each on 16 vCPUs (Intel Xeon).", "single points with a core hole in r²SCAN, then LAK, then HSE06, in VASP, 2 runs (181 atoms): 2,642 to 4,653 s each on 16 vCPUs (AMD EPYC).", "LAK ground state, with core levels and field gradients, in VASP (181 atoms): 1,018 s on 16 vCPUs (Intel Xeon).", "HSE06 ground state, with core levels and field gradients, in VASP (181 atoms): 2,735 s on 16 vCPUs (Intel Xeon)."]}